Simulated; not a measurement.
{"formula": "KAlF4", "space_group": "P4/mbm", "property": "large polarons", "method": {"name": "r²SCAN, by Fröhlich's model and Feynman's solution of it, from the band masses, the Born charges and the vibrations at Γ", "program": "dft", "known_error": "In our tests on six simple semiconductors and halides, the electrons' coupling lay within 20% of the value that follows from measurements in five (listed by Devreese, arXiv:cond-mat/0004497) and was half of it in CuCl (whose measured phonon we took from memory), and holes, edges of d or f bands and compounds of Pb, Bi or Po weren't tested."}, "notes": ["Masses are in electron masses, at the polar phonons' energy from each band edge, and α is the Fröhlich coupling. The model leaves out short-range forces, which can trap a carrier whatever its α.", "The remaining notes are on the crystal's structure and ground state.", "The gap of a halide in r²SCAN is typically 25 to 35% too narrow, by our tests."], "caution": "Some of these results are doubtful; see the notes after them.", "values": {"electron_frohlich_coupling": null, "electron_polaron_binding_meV": null, "electron_polaron_mass_m_e": null, "hole_frohlich_coupling": null, "hole_polaron_binding_meV": null, "hole_polaron_mass_m_e": null, "mean_longitudinal_polar_phonon_meV": null}, "structure": {"cell": {"a": 5.023, "c": 6.17}, "sites": [["K", "2c", 0, 0.5, 0.5], ["Al", "2a", 0, 0, 0], ["F", "4e", 0, 0, 0.2866], ["F", "4g", 0.1942, 0.6942, 0]], "relaxed_in": "r²SCAN", "starting_structure": "a measured one from the Crystallography Open Database"}, "ground_state": {"method": "r²SCAN", "program": "dft", "energy_above_hull_meV_per_atom": 0, "magnetic_order": "none"}, "notes_on_the_results": {"notes": ["A vibration at Γ is imaginary, at 39i cm⁻¹, so the crystal would distort. That vibration's kinetic energy is 100% F.", "ε∞ is 1.94. What follows is for the undistorted crystal, and leaves out any vibration that stays imaginary with the long wave's own field. By the others, 1/ε∞ − 1/ε₀, as a mean over directions, is 0.382. The longitudinal polar modes that screen most lie between 16 and 93 meV. One mean stands for them only roughly. Of all this, only ε∞ counts as a value.", "Electrons, at Γ: the conductivity mass is 0.54, and α uses ⟨√m⟩² = 0.54. Summed over the polar modes, α is 5.31, and with a mean phonon of 43 meV the length √(ħ/2mω) is 12.8 Å. The polaron is bound by 248 meV, and its mass is 2.5. None of these numbers for the electrons counts as a value, since the crystal would distort.", "Holes, at M: the conductivity mass is 4.9, and α uses ⟨√m⟩² = 6.0, over 2 bands. Summed over the polar modes, α is 17.50, and with a mean phonon of 44 meV the length √(ħ/2mω) is 3.8 Å. The polaron is bound by 1550 meV, and its mass is 28000. With the band's anisotropy, the coupling is taken to add to the polaron's mass as α = 23.70 would in a round band. The bands' mixing, which is left out, would make the polaron heavier. By direction and band, the masses run from about 2.4 to 46 or more, so one mass stands for them only roughly. The polaron's binding and mass are unsure, since so strongly coupled a carrier may well trap itself and hop, which a large polaron's model doesn't describe. None of these numbers for the holes counts as a value, since the crystal would distort."]}, "run_times": {"this_property": ["r²SCAN DFPT Γ-point phonons, permittivity and Born charges with their ground state (12 atoms, 64 k-points, further k-points of its own for the field's response): 18 s on 16 vCPUs (AMD EPYC).", "r²SCAN single point with band energies, 2 runs (12 atoms, 64 k-points, bands at 49 k-points): 9 s each on 4 vCPUs (AMD EPYC).", "Together these used 6.0 vCPU-minutes."]}}